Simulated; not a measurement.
{"formula": "Tl2Cr2TeS6", "space_group": "C2/m", "property": "band gap", "method": {"name": "HSE06, without phonons or spin–orbit coupling, but for the values that name the coupling", "program": "dft", "known_error": "In our tests on 44 magnetic insulators of 3d metals, HSE06 missed the measured gap, mostly an edge of absorption, by 0.7 eV on average, and was usually too wide."}, "notes": ["The least direct gap is taken within one spin.", "HSE06's band edges were sought on its k-mesh, at points where the ground state's bands lie at or near their edges, and where its own levels pointed to a narrower gap. So a place that symmetry doesn't fix is usually taken from those bands, and is only rough.", "HSE06 can open a false gap in a magnetic chalcogenide, pnictide or intermetallic compound of V, Cr, Fe, Co or Ni that is really a metal, or make a real gap far too wide: in one of our tests three times the measured one.", "That is with the moments along c, and is only an estimate, since a magnet's band edges may be other states in the two methods.", "Coordinates of k are in the reciprocal axes of the conventional cell.", "The remaining notes are on the crystal's structure and ground state.", "r²SCAN can choose the wrong magnetic order, or give one to a crystal that really has none."], "caution": "The crystal's structure or ground state is in some doubt; see the notes after the results.", "structure": {"cell": {"a": 6.316, "b": 10.958, "c": 7.759, "beta": 104.65}, "sites": [["Tl", "4g", 0, 0.1603, 0], ["Cr", "4h", 0, 0.3328, 0.5], ["Te", "2c", 0, 0, 0.5], ["S", "4i", 0.3032, 0, 0.3188], ["S", "8j", 0.2352, 0.1781, 0.6813]], "relaxed_in": "r²SCAN", "starting_structure": "a calculated one from the Alexandria database"}, "values": {"band_gap_eV": 1.04, "gap_type": "indirect", "valence_top_at": "zone-boundary point k = (0, 1, 0)", "conduction_bottom_at": "near k = (0.53, 0, 0.02)", "least_direct_gap_eV": 1.36, "least_direct_gap_at": "near k = (0.18, 0.7, −0.17)", "band_gap_with_spin_orbit_eV": 0.94}, "ground_state": {"method": "r²SCAN", "program": "dft", "energy_above_hull_meV_per_atom": 35, "band_gap_eV": 0.5, "band_gap_with_spin_orbit_eV": 0.4, "magnetic_order": "ferromagnetic"}, "notes_on_the_results": {"notes": ["Both edges belong to the majority spin.", "The gap with spin–orbit coupling is HSE06's, less the 0.10 eV that the coupling takes from the gap in r²SCAN on this structure.", "The coupling changes the ground state's gap by at most a third, and on average narrows its direct gaps by under a third of the least one, so the bands are taken not to be inverted by it.", "The remaining notes are on the crystal's structure and ground state.", "The gap depends on the magnetic order: on the k-points of the final runs in r²SCAN, an order with opposed spins at +2.9 meV per Cr has a gap about 0.4 eV wider than the given order's."]}, "run_times": {"this_property": ["HSE06 single point with band energies (11 atoms, 30 k-points, bands at 10 k-points, spin-polarised): 49 s on 16 vCPUs (Intel Xeon)."]}}